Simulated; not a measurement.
{"formula": "SiO2", "space_group": "I-43m", "property": "phonon spectrum", "method": {"name": "harmonic phonons by finite displacements in r²SCAN", "program": "The DFT code for the forces and phonopy 4.13 for the interpolation, with our own scripts for the force constants and sums", "known_error": "In our tests of r²SCAN on insulators without moments, the highest optical frequency at Γ, without any longitudinal shift, was typically 1.3% from the measured one (91 crystals) and the entropy at 298 K 1.2% (62), with nine in ten within about 6 and 4%, but one soft polar mode was 30% too low."}, "notes": ["The force constants are from frozen waves at 5 distinct wavevectors, on a superlattice that is at least 17 Å across.", "The LO–TO splitting is from Born charges and ε∞ found by perturbation theory with r²SCAN.", "The optical frequencies at Γ are without the shift of the longitudinal modes.", "The sums over the modes are given whether or not the crystal survives to each temperature, and leave out anharmonicity and thermal expansion.", "An instability between the calculated wavevectors could be missed, as could a weak one to a uniform strain.", "The Debye temperature is that of a Debye spectrum with the same mean frequency, and can lie far from the usual one, which rests on the sound waves.", "The dispersion's lines are in the reciprocal axes of the conventional cell, and run from Γ up to the wave that doubles the primitive cell. A point with * is interpolated, which is least sure for the lowest branches, and can make a real mode imaginary. At ζ = 0 the longitudinal modes have their shift for that direction.", "The remaining notes are on the crystal's structure and ground state.", "The gap in r²SCAN is typically 20 to 30% too narrow, by our tests."], "caution": "The crystal's structure or ground state is in some doubt; see the notes after the results.", "structure": {"cell": {"a": 8.774}, "sites": [["Si", "12d", 0.25, 0.5, 0], ["O", "24g", 0.1452, 0.1452, 0.4597]], "relaxed_in": "r²SCAN", "starting_structure": "a calculated one from the Materials Project"}, "values": {"has_imaginary_modes": false, "highest_frequency_cm-1": 1232, "optical_frequencies_at_gamma_cm-1": [89, 89, 89, 90, 90, 90, 193, 267, 274, 274, 274, 308, 308, 308, 315, 315, 364, 364, 364, 390, 390, 390, 446, 446, 446, 460, 477, 477, 605, 605, 605, 689, 689, 793, 793, 793, 809, 809, 809, 1080, 1094, 1094, 1094, 1100, 1100, 1100, 1196, 1196, 1209, 1209, 1209], "highest_longitudinal_frequency_at_gamma_cm-1": 1230, "frequencies_at_zone_boundary_cm-1": {"N": [54, 64, 70, 77, 103, 111, 131, 170, 203, 207, 234, 240, 254, 262, 279, 284, 321, 321, 337, 347, 357, 369, 373, 381, 425, 427, 431, 465, 473, 479, 503, 554, 606, 629, 690, 729, 785, 787, 795, 796, 818, 824, 1086, 1088, 1093, 1100, 1100, 1101, 1177, 1190, 1215, 1215, 1221, 1232], "H": [69, 69, 69, 139, 139, 139, 207, 207, 217, 217, 217, 238, 238, 238, 284, 284, 284, 312, 312, 312, 364, 399, 399, 399, 430, 430, 430, 460, 460, 465, 465, 489, 656, 656, 656, 776, 776, 776, 805, 805, 805, 812, 1092, 1092, 1092, 1100, 1100, 1100, 1149, 1215, 1215, 1223, 1223, 1223]}, "dispersion_cm-1": {"(ζ, 0, 0)": {"ζ = 0": [0, 0, 0, 89, 89, 89, 90, 90, 90, 193, 267, 274, 274, 274, 308, 308, 309, 315, 315, 364, 364, 364, 390, 390, 390, 446, 446, 460, 477, 477, 504, 605, 605, 605, 689, 689, 793, 793, 797, 809, 809, 813, 1080, 1094, 1094, 1100, 1100, 1100, 1196, 1196, 1209, 1209, 1209, 1230], "ζ = 1/2": [55, 55, 70, 104, 104, 127, 131, 155, 155, 192, 238, 270, 270, 277, 289, 291, 291, 314, 339, 339, 349, 363, 396, 396, 408, 439, 439, 462, 472, 479, 487, 537, 629, 629, 675, 742, 783, 783, 803, 809, 811, 811, 1085, 1093, 1093, 1100, 1100, 1100, 1168, 1203, 1215, 1215, 1219, 1229], "ζ = 1": [69, 69, 69, 139, 139, 139, 207, 207, 217, 217, 217, 238, 238, 238, 284, 284, 284, 312, 312, 312, 364, 399, 399, 399, 430, 430, 430, 460, 460, 465, 465, 489, 656, 656, 656, 776, 776, 776, 805, 805, 805, 812, 1092, 1092, 1092, 1100, 1100, 1100, 1149, 1215, 1215, 1223, 1223, 1223]}, "(ζ, ζ, 0)": {"ζ = 0": [0, 0, 0, 89, 89, 89, 90, 90, 90, 193, 267, 274, 274, 274, 308, 308, 309, 315, 315, 364, 364, 364, 390, 390, 390, 446, 446, 460, 477, 477, 504, 605, 605, 605, 689, 689, 793, 793, 797, 809, 809, 813, 1080, 1094, 1094, 1100, 1100, 1100, 1196, 1196, 1209, 1209, 1209, 1230], "ζ = 1/4*": [39, 55, 57, 78, 86, 103, 113, 123, 145, 219, 222, 253, 273, 289, 295, 302, 311, 319, 326, 352, 354, 361, 383, 393, 408, 439, 442, 462, 476, 478, 501, 578, 606, 617, 687, 711, 788, 791, 796, 802, 814, 820, 1081, 1093, 1093, 1100, 1100, 1101, 1184, 1192, 1212, 1212, 1219, 1230], "ζ = 1/2": [54, 64, 70, 77, 103, 111, 131, 170, 203, 207, 234, 240, 254, 262, 279, 284, 321, 321, 337, 347, 357, 369, 373, 381, 425, 427, 431, 465, 473, 479, 503, 554, 606, 629, 690, 729, 785, 787, 795, 796, 818, 824, 1086, 1088, 1093, 1100, 1100, 1101, 1177, 1190, 1215, 1215, 1221, 1232]}, "(ζ, ζ, ζ)": {"ζ = 0": [0, 0, 0, 89, 89, 89, 90, 90, 90, 193, 267, 274, 274, 274, 308, 308, 309, 315, 315, 364, 364, 364, 390, 390, 390, 446, 446, 460, 477, 477, 504, 605, 605, 605, 689, 689, 793, 793, 797, 809, 809, 813, 1080, 1094, 1094, 1100, 1100, 1100, 1196, 1196, 1209, 1209, 1209, 1230], "ζ = 1/2": [55, 55, 75, 137, 137, 137, 157, 157, 162, 162, 162, 270, 270, 270, 300, 300, 300, 314, 341, 350, 350, 350, 394, 394, 394, 432, 432, 472, 472, 472, 550, 550, 550, 688, 688, 688, 793, 793, 793, 796, 796, 843, 1088, 1088, 1088, 1099, 1101, 1101, 1190, 1190, 1190, 1227, 1227, 1227], "ζ = 1": [69, 69, 69, 139, 139, 139, 207, 207, 217, 217, 217, 238, 238, 238, 284, 284, 284, 312, 312, 312, 364, 399, 399, 399, 430, 430, 430, 460, 460, 465, 465, 489, 656, 656, 656, 776, 776, 776, 805, 805, 805, 812, 1092, 1092, 1092, 1100, 1100, 1100, 1149, 1215, 1215, 1223, 1223, 1223]}}, "density_of_states": {"bin_width_cm-1": 100, "percent_of_modes": [8, 9, 13, 15, 12, 3, 5, 8, 5, 0, 7, 7, 8]}, "mean_frequency_cm-1": 566, "mean_frequency_by_element_cm-1": {"Si": 615, "O": 542}, "debye_temperature_of_the_mean_frequency_K": 1086, "widest_gap_cm-1": 237, "branch_groups": [{"branches": 27, "range_cm-1": [0, 446], "kinetic_energy_percent": {"O": 75, "Si": 25}}, {"branches": 15, "range_cm-1": [460, 843], "kinetic_energy_percent": {"Si": 58, "O": 42}}, {"branches": 6, "range_cm-1": [1080, 1101], "kinetic_energy_percent": {"O": 77, "Si": 23}}, {"branches": 6, "range_cm-1": [1149, 1232], "kinetic_energy_percent": {"O": 80, "Si": 20}}], "zero_point_energy_meV_per_atom": 105.3, "vibrational_free_energy_meV_per_atom": {"50 K": 105, "100 K": 104, "200 K": 97, "298 K": 85, "600 K": 19, "1000 K": -117}, "vibrational_entropy_J_per_K_mol_atoms": {"50 K": 1.2, "100 K": 3.7, "200 K": 9.3, "298 K": 14.4, "600 K": 26.9, "1000 K": 38.2}, "isochoric_heat_capacity_J_per_K_mol_atoms": {"50 K": 2.3, "100 K": 5.4, "200 K": 10.9, "298 K": 14.7, "600 K": 20.7, "1000 K": 23.1}, "isochoric_specific_heat_at_298_K_J_per_g_K": 0.734, "mean_on_site_force_constant_N_per_m": {"Si": 803, "O": 424}, "rms_displacement_along_one_axis_at_298_K_Å": {"Si": 0.083, "O": 0.123}, "rms_displacement_along_one_axis_at_0_K_Å": {"Si": 0.043, "O": 0.063}}, "measured": ["Measured on SiO2 (amorphous): Debye temperature 495 K (from elastic constants, from low-temperature elastic constants).", "Measured on SiO2 (alpha-quartz, P3121): Debye temperature 572 K (single crystal, 298 K, from elastic constants).", "Measured on SiO2 (P3221): Debye temperature 563 K (from elastic constants, acoustic-resonance spectroscopy).", "Measured on SiO2 (cristobalite): heat capacity 10.56 cal/(mol K) (300 K).", "Measured on SiO2 (amorphous, quartz glass): heat capacity 45.3 J/(mol K).", "Measured on SiO2 (quartz, P3121): heat capacity 42.6 J/(mol K), or 14.2 J/(K·mol of atoms).", "Measured on SiO2 (P42/mnm): highest zone-centre phonon 966.2 cm⁻¹ (Raman).", "Measured on SiO2 (rutile (stishovite), P42/mnm): highest zone-centre phonon 967 cm⁻¹ (Raman scattering).", "Measured on SiO2 (phase not stated): standard entropy 10.06 cal/(mol K), or 14.03 J/(K·mol of atoms) (298 K, low-temperature solid phase).", "Measured on SiO2 (alpha quartz, P3121): standard entropy 41.84 J/(mol K).", "Measured on SiO2 (alpha quartz, P3121): standard entropy 41.46 J/(mol K) (single crystal, 298.15 K)."], "ground_state": {"method": "r²SCAN", "program": "dft", "energy_above_hull_meV_per_atom": 16, "magnetic_order": "none"}, "notes_on_the_results": {"notes": ["The zone's boundary is listed only where a wave doubles the cell. The softest mode there has 76% of its kinetic energy on O and 24% on Si, and moves the atoms mostly across the wavevector. O moves furthest.", "The remaining notes are on the crystal's structure and ground state.", "The crystal lies 16 meV per atom above another structure of this formula, a measured one (COD 9005017) in space group P3_221."]}, "run_times": {"this_property": ["r²SCAN single point, 7 runs (18 atoms, 32 k-points): 12 to 24 s each on 4 vCPUs, summing to 1.9 min.", "r²SCAN single point, 28 runs: from 6 s (36 atoms, 16 k-points) to 18 s (72 atoms, 2×2×2 k-mesh) on 16 vCPUs (AMD EPYC), summing to 5.6 min.", "r²SCAN DFPT permittivity and Born charges with their ground state (18 atoms, 3×3×3 k-mesh, further k-points of its own for the field's response): 9 s on 16 vCPUs (AMD EPYC).", "phonopy, phonon spectrum and thermal properties from given force constants (18 atoms): 3 s on 4 vCPUs (AMD EPYC).", "phonopy, phonon density of states from given force constants (18 atoms): 2 s on 4 vCPUs (AMD EPYC).", "phonopy, phonon dispersion from given force constants (18 atoms): 2 s on 4 vCPUs (AMD EPYC).", "Together these used 1.7 vCPU-hours."]}}